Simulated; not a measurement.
{"formula": "RhPd4Cu5", "space_group": "P4/mmm", "property": "magnetic ground state among collinear orders", "method": {"name": "r²SCAN", "program": "dft", "known_error": "On metals with no moment on V to Ni or in an f shell in our tests, it told rightly whether a magnet has a net moment or is an antiferromagnet in 4 of 7, gave moments to 7 of 18 that have no magnetic order, and made weak magnets' moments several times too large. Its competing phases and elements may have used any of our builds. Put on one zero, their energies agreed within 0.13 meV per atom in nine of ten, but about one magnetic run in fifty ended in another state."}, "notes": ["The moments are spins alone, and a site's is that within a sphere whose radius is about 0.4 of its atom's shortest bond.", "A label such as Pd1 counts that element's sites, in the structure's order.", "r²SCAN can give a metal moments that are too large, or that the real one lacks, and can choose the wrong order."], "caution": "Some of these results are doubtful; see the notes after them.", "structure": {"cell": {"a": 2.995, "c": 14.664}, "sites": [["Rh", "1a", 0, 0, 0], ["Pd", "2g", 0, 0, 0.1976], ["Pd", "2g", 0, 0, 0.3991], ["Cu", "1d", 0.5, 0.5, 0.5], ["Cu", "2h", 0.5, 0.5, 0.0972], ["Cu", "2h", 0.5, 0.5, 0.2988]], "relaxed_in": "r²SCAN", "starting_structure": "a calculated one from the Alexandria database"}, "values": {"magnetic_order": "ferromagnetic", "kind_of_order_is_decided_in_this_method": false, "net_moment_μB_per_formula_unit": 1.49, "magnetisation_T": 0.13, "site_moments_μB": {"Rh": 0.94, "Pd1": 0.1, "Cu2": 0.15}, "spin_polarisation_at_fermi_level_percent": -55, "list_of_orders": [{"order": "parallel spins", "energy_meV_per_magnetic_atom": 0}, {"order": "spins opposed in none of the Rh–Rh pairs at 3.00 Å, none at 4.24 Å and all at 14.66 Å", "energy_meV_per_magnetic_atom": 6.7}, {"order": "spins opposed in 1/4 of the Rh–Rh pairs at 3.00 Å, half at 4.24 Å and none at 14.66 Å (0.7 μB on Rh)", "energy_meV_per_magnetic_atom": 73}, {"order": "spins opposed in half of the Rh–Rh pairs at 3.00 Å, half at 4.24 Å and none at 14.66 Å (0.6 μB on Rh)", "energy_meV_per_magnetic_atom": 98}]}, "ground_state": {"method": "r²SCAN", "program": "dft", "energy_above_hull_meV_per_atom": 44}, "notes_on_the_results": {"notes": ["By their coarse meshes of k-points, the list's energies can be several meV off.", "The polarisation is averaged over about 0.1 eV, and is negative since it favours the minority spin.", "The magnetic order is undecided, since the lowest states are too close to rank with confidence. One of them has opposed spins and no net moment, and the values are for another.", "This is the lowest state found from nine collinear starts. The list's distances and energies, per Rh, are from rougher runs with fewer k-points, on the structure relaxed from parallel spins. With the full k-points, and relaxed only where that promised a gain, the best other state lies 0.2 meV per Rh higher. The list leaves out further states, from +112 up.", "The ground state leaves out spin–orbit coupling, which is strong on Rh, and can change or remove the moments, and with them the order and any gap."]}}